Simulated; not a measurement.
{"formula": "LuFe5P3", "space_group": "Pnma", "property": "orbital make-up of the electronic states", "method": {"name": "r²SCAN, with Löwdin's projections of the states", "program": "our DFT code", "known_error": "In our tests on 61 crystals, our DFT code and VASP agreed within 0.05 eV on a centre and 1 point on a share nine times in ten, but another choice of orbitals often changes a share by 10 to 60% of itself, and typically moves a centre by 0.1 eV, or by 0.3 for an early metal's d and 0.7 for a metal's p."}, "notes": ["Our DFT code projects the states on free atoms' orbitals, made orthogonal by Löwdin's method, and our own script averages over energy, so counts and shares are approximate.", "A shell's centre is the mean energy of the middle 80% of its filled states, over all its element's atoms, and its marks are the means around their 10% and 90% points. Its count includes its share of the bonds, so a formally empty shell has one too.", "Energies are from the Fermi level, and states are counted down to −12 eV, or −17 for Lu 5d and P 3p. A shell may have gaps between its marks, so its centre is a mean and needn't be a level. Weight in a distant band can pull a mark far out, and the centre too.", "Densities of states are of both spins, and are converged to about 5%, except beside narrow peaks and in dips. Those at the Fermi level are averaged over about 0.1 eV, so beside a steep edge they take in its tail.", "The rest of the states lies in shells that aren't named, such as most elements' outer s, or in no orbital, as between the atoms. Most metals' empty p shells aren't projected on, so their neighbours' counts and shares take in part of that weight.", "The d shell of Lu is wide enough to take in part of the neighbours' states, so its weight in the filled states and at the Fermi level can be too high.", "r²SCAN puts Lu's filled 4f levels too high, so their centre is too shallow.", "These states are calculated without spin–orbit coupling, which would split Lu 4f.", "The remaining notes are on the crystal's structure and ground state.", "r²SCAN puts the magnetic metals Cr, Fe and Co too low in energy beside many of their compounds, so one that has been made can seem unstable, most of all where that element is among its competing phases.", "r²SCAN can give a metal moments that are too large, or that the real one lacks, and can choose the wrong order."], "structure": {"cell": {"a": 12.224, "b": 3.58, "c": 10.672}, "sites": [["Lu", "4c", 0.208, 0.25, 0.0863], ["Fe", "4c", 0.1834, 0.25, 0.7885], ["Fe", "4c", 0.1904, 0.25, 0.3796], ["Fe", "4c", 0.4348, 0.25, 0.9627], ["Fe", "4c", 0.4763, 0.25, 0.2206], ["Fe", "4c", 0.4956, 0.25, 0.589], ["P", "4c", 0.1174, 0.25, 0.5876], ["P", "4c", 0.3778, 0.25, 0.76], ["P", "4c", 0.3789, 0.25, 0.4133]], "relaxed_in": "r²SCAN", "starting_structure": "a calculated one from the Materials Project"}, "values": {"filled_shells": {"Lu 5d": {"electrons_per_atom": 2.6, "centre_eV": null, "lower_mark_eV": null, "upper_mark_eV": -0.9}, "Lu 4f": {"electrons_per_atom": 14.0, "centre_eV": -5.0, "lower_mark_eV": -5.2, "upper_mark_eV": -4.9}, "Fe 3d": {"electrons_per_atom": 6.8, "centre_eV": -3.04, "lower_mark_eV": -5.4, "upper_mark_eV": -0.9}, "P 3p": {"electrons_per_atom": 3.9, "centre_eV": -5.28, "lower_mark_eV": -7.3, "upper_mark_eV": -1.9}}, "states_at_the_fermi_level_per_eV_per_atom": 0.46, "mean_states_per_eV_per_atom_in_ranges_from_the_fermi_level": {"−1.5 to 0 eV": 0.57, "−0.3 to 0 eV": 0.43, "0 to 0.3 eV": 0.52, "0 to 1.5 eV": 0.81}, "shares_at_the_fermi_level_percent": {"Fe 3d": 76, "P 3p": 10, "Lu 5d": 7, "the rest": 7}, "states_at_the_fermi_level_per_eV_per_atom_of_its_element": {"Lu 5d": 0.27, "Lu 4f": 0.004, "Fe 3d": 0.63, "P 3p": 0.14}}, "ground_state": {"method": "r²SCAN", "program": "our DFT code", "energy_above_hull_meV_per_atom": 11, "magnetic_order": "antiferromagnetic"}, "notes_on_the_results": {"notes": ["Part of Lu 5d lies far down, among the s bands, which pull its lower mark down to −10.9 eV, and can pull its centre too, which comes out at −4.09 eV, so neither is given as a value.", "Within 1.5 eV of the Fermi level the density of states, per eV and atom and averaged over about 0.1 eV, is highest (1.02) at +0.90 eV. Within 1.5 eV of the Fermi level it is lowest (0.39) at −0.25 eV."]}, "run_times": {"this_property": ["Our DFT code, r²SCAN single point with density of states (36 atoms, 120 k-points, 648-point k-mesh for the density of states, spin-polarised): 6.9 min on 16 vCPUs (AMD EPYC)."]}}